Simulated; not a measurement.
{"formula": "C4H4O5N", "space_group": "P-1", "property": "refractive index and optical absorption", "method": {"name": "r²SCAN+rVV10 by independent particles, moved to HSE06's gap, without excitons, local fields, phonons or spin–orbit coupling", "program": "dft", "known_error": "In our tests on three crystals of molecules or rare-gas atoms the refractive index was 6 to 9% too high, partly because their relaxed cells are denser than the measured ones."}, "notes": ["Local fields, which are strong in a molecule or a molecular ion, would lower the index most along its bonds, and can halve the birefringence, though they hardly changed a carbonate's.", "The onsets rest on HSE06's gap, which is too narrow in such crystals, and leave out excitons, which lower a real edge and so take back much of that error, or reverse it. In our two tests, that gap lay 0.3 and 0.4 eV above the measured edge of absorption.", "Coordinates of k are in the reciprocal axes of the conventional cell.", "The remaining notes are on the crystal's structure and ground state.", "In a crystal of molecules, the gap in r²SCAN+rVV10 was typically 35 to 45% narrower than by G₀W₀ in our tests."], "structure": {"cell": {"a": 5.326, "b": 6.25, "c": 8.6, "alpha": 97.36, "beta": 107.52, "gamma": 106.1}, "sites": [["C", "2i", 0.0212, 0.3128, 0.4186], ["C", "2i", 0.038, 0.0983, 0.3288], ["C", "2i", 0.1761, 0.5901, 0.6588], ["C", "2i", 0.3515, 0.6684, 0.843], ["H", "2i", 0.2745, 0.8978, 0.3407], ["H", "2i", 0.2818, 0.6728, 0.1575], ["H", "2i", 0.2821, 0.1698, 0.0029], ["H", "2i", 0.5041, 0.7032, 0.3348], ["O", "2i", 0.149, 0.012, 0.8042], ["O", "2i", 0.2543, 0.0486, 0.407], ["O", "2i", 0.246, 0.614, 0.9453], ["O", "2i", 0.3155, 0.7053, 0.2776], ["O", "2i", 0.3843, 0.2205, 0.1259], ["N", "2i", 0.1958, 0.4046, 0.5759]], "relaxed_in": "r²SCAN+rVV10", "starting_structure": "a measured one from the Crystallography Open Database"}, "values": {"refractive_index_at_long_wavelengths": 1.71, "electronic_permittivity": 2.91, "refractive_index_at_589_nm": 1.74, "refractive_index_at_589_nm_by_polarisation": {"at 50° from c": 1.56, "at 37° from a": 1.77, "at 41° from c": 1.88}, "birefringence_at_long_wavelengths": 0.288, "birefringence_at_589_nm": 0.322, "abbe_number": 26, "onset_of_direct_absorption_at_1_per_μm_eV": 4.14, "onset_above_band_gap_eV": 0.06, "onset_of_direct_absorption_at_10_per_μm_eV": 4.47, "direct_absorption_at_589_nm_per_μm": 0, "efficiency_of_an_ideal_solar_cell_0.5_μm_thick_by_direct_absorption_percent": 0.0}, "ground_state": {"method": "r²SCAN+rVV10", "program": "dft", "energy_above_hull_meV_per_atom": 157, "magnetic_order": "none"}, "notes_on_the_results": {"notes": ["Every transition is moved up by 1.19 eV, which makes the least direct gap 4.10 eV, as in HSE06. That is also its band gap, to within 0.02 eV.", "The transition across r²SCAN+rVV10's least direct gap, at the zone-boundary point k = (0, 0, 0.5), is weak: its Kane energy 2|p|²/m is 0.04 eV, as a mean over polarisations. No transition at that point up to 3.0 eV higher has a mean Kane energy of 1 eV.", "Some polarisation reaches 1 per μm at 4.10 eV, and each has done so by 4.51 eV. But they don't all reach it at once until 4.93 eV.", "Up to 11 eV, the mean ε₂, smoothed by 0.1 eV, has 7 peaks, of which the lowest in energy and the most prominent are 2.0 at 4.6 eV, 2.4 at 5.4 eV, 2.2 at 7.0 eV and 2.5 at 7.8 eV.", "The remaining notes are on the crystal's structure and ground state.", "Its volume ends 7% smaller than in the measured structure from which it began. The calculation leaves out thermal and zero-point expansion."]}, "run_times": {"this_property": ["HSE06 single point with band energies (28 atoms, 48 k-points, bands at 1 k-point): 18 s on 16 vCPUs (AMD EPYC).", "r²SCAN+rVV10 single point with independent-particle optics (28 atoms, 72 k-points, 120 bands, k·p interpolation between the k-points): 20 s on 16 vCPUs (Intel Xeon).", "r²SCAN+rVV10 single point with independent-particle optics (28 atoms, 72 k-points, 1 k-point for the optics, 39 empty bands): 13 s on 16 vCPUs (AMD EPYC).", "Together these used 14 vCPU-minutes."]}}